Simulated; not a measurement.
{"formula": "ZnTaO3F", "space_group": "P-1", "property": "point defect", "of": {"defect": "Zn vacancy"}, "method": {"name": "r²SCAN supercell at one k-point, searched from several starting structures in PBEsol, corrected for its size, and set against HSE06's band edges", "program": "VASP 6.6.1, with our DFT code for the band edges and the permittivity, and pydefect 0.10.1 for the correction"}, "notes": ["Charges from +4 to −2 were calculated, in a supercell of 72 atoms whose images lie 9.9 Å apart. There, at one mean-value k-point, away from Γ, VASP relaxed 39 defect structures with PBEsol, and then, with r²SCAN, the best at each charge that the defect held. A relaxation stops, often at its first step in the second functional, once it is predicted to gain under 4 meV more in the first or 8 meV in the second, and that gain is counted. One that runs out of steps may have up to 50 meV left. The size correction (after Kumagai and Oba) uses a static permittivity of 8.0 to 17.6 by axis.", "The band edges are HSE06's, by our DFT code, 6.0 eV apart. Aligned by the mean electrostatic potential, HSE06's valence-band top lies 0.87 eV below r²SCAN's, and its conduction-band bottom 0.38 eV above r²SCAN's, whose gap is 4.72 eV with the supercell's settings. These values leave out spin–orbit coupling, which narrows the ground state's gap by 0.02 eV. Unless it is said below, a deep level stays put while those edges move, so its depth changes by that edge's shift.", "Only the nearest neighbours are listed, so longer bonds may be left out.", "The remaining notes are on the crystal's structure and ground state.", "In a wide-gap oxide of Ti, V, Nb, Ta, Mo or W, the gap in r²SCAN is typically 0 to 15% below the measured edge of absorption, by our tests."], "caution": "Some of these results are doubtful; see the notes after them.", "values": {"stable_charges": null, "transition_levels": null, "formation_energy_with_fermi_level_at_valence_band_top_eV": null, "formation_energy_with_fermi_level_in_mid_gap_eV": null}, "structure": {"cell": {"a": 3.788, "b": 6.655, "c": 6.503, "alpha": 69.05, "beta": 88.51, "gamma": 87.3}, "sites": [["Zn", "2i", 0.1253, 0.3488, 0.2076], ["Ta", "2i", 0.2494, 0.1603, 0.7856], ["O", "2i", 0.212, 0.384, 0.9021], ["O", "2i", 0.2431, 0.3097, 0.4955], ["O", "2i", 0.2504, 0.9191, 0.1417], ["F", "2i", 0.2679, 0.8665, 0.739]], "relaxed_in": "r²SCAN", "starting_structure": "a calculated one from the Open Quantum Materials Database"}, "ground_state": {"method": "r²SCAN", "program": "our DFT code", "energy_above_hull_meV_per_atom": 33, "magnetic_order": "none"}, "notes_on_the_results": {"notes": ["The defect's levels aren't settled, since at a charge of +4 the whole cell rearranged. Started from the same rearrangement, the perfect supercell gains nothing that matters in PBEsol, so the rearrangement is the defect's own, and reaches too far for this cell.", "The study goes on without counting those runs of the defect, so none of the numbers below is settled. That leaves no calculated state at a charge of +4, though one there may be stable. It may lie far lower, so any formation energy below may be far too high, and any charge beyond those that were calculated is a guess. As the Fermi level rises through the gap, the defect's charge goes from +2 to +1, then −2. (+2/+1) lies 0.67 eV above the valence-band top and 5.31 eV below the conduction-band bottom. (+1/−2) lies 1.94 eV above the valence-band top and 4.04 eV below the conduction-band bottom. It takes more than one electron at once (negative U), and there the charge 0 lies 1.60 eV higher and −1 lies 0.15 eV higher with its hole self-trapped (and its self-interaction taken out).", "At a charge of −2, its 3 nearest O (at first 1.86 to 2.06 Å away) move by up to 0.3 Å outwards, and its nearest F (at first 2.05 Å away) moves about 0.05 Å outwards. At a charge of +1, with one unpaired electron and 90% of the atoms' spin on two O, one O atom nearby moves 3.8 Å, into the empty site, and then has 1 O at 1.33 Å. At a charge of +2, one F atom nearby moves 2.7 Å towards the site, and then has 1 Ta at 1.86 Å, and 3 atoms have between them formed 2 O–O bonds of 1.44 to 1.48 Å.", "Formation energy, not settled: 1.25 eV with the Fermi level in mid-gap (0.74 eV at the valence-band top and −4.72 eV at the conduction-band bottom), under the conditions of growth that favour the defect most, with a chemical potential, counted from the element at 0 K, of −2.23 eV for Zn, in equilibrium with O₂ gas at 1000 K and 1 bar, solid ZnF₂ from the Materials Project, solid ZnTa₂O₆ from the Materials Project and solid TaO₂F from our own calculations. Under the conditions that favour it least, it costs 2.23 eV more. Where the energy is below zero, the defect would form until it had moved the Fermi level. These energies put the crystal 33 meV per atom above its competing phases of other formulas, so it is taken as level with them, which narrows the chemical potentials' range or fixes them.", "At a charge of −1 the defect can capture an electron from the conduction-band bottom, which frees 4.18 eV. Its luminescence isn't settled, since its levels aren't, so these numbers are only for information. The atoms then move, by 2.9 amu^½ Å in mass-weighted distance, and give 1.36 eV to phonons, so the emission peaks at 2.83 eV. Of that relaxation, 0.37 eV is the correction for the cell's size, mostly for the ions' polarisation beyond it. The motion and its forces are only those within the cell. By the forces that set off that motion, the phonons' mean energy is 75 meV, and so the Huang–Rhys factor is 18. That makes the band 0.75 eV wide at half its height in the cold, and 0.79 eV at 300 K. The two states' parabolas cross 1.5 eV up, which is the classical barrier to capture without light. Any error in HSE06's gap passes into these energies. This capture is at the level (−1/−2), 1.79 eV above the valence-band top and 4.18 eV below the conduction-band bottom. That isn't among the levels above, since the state at a charge of −1 misses being stable by 0.15 eV where it comes nearest. In that state the hole traps itself. 74% of its orbital is on one O, with 9% on one Ta and 9% on another O nearby. The first O's bond to Ta, of 1.73 Å, lengthens by 0.15 Å.", "At a charge of +4, +3, +2 and 0 at least one starting structure didn't settle, or rearranged the whole cell, and is left out. At a charge of 0 or above, the vacancy's holes can bond the anions around it in many ways. So further starting structures brought those anions together, or moved one towards the empty site. The most promising new structures, if any, were also relaxed in r²SCAN, and count where it finds them clearly lower. A still lower one isn't ruled out.", "These further numbers aren't settled. A state at a charge of +4 isn't counted, since the whole cell rearranged. If it is counted, then by r²SCAN's own states, at +4, +2, +1, 0, −1 and −2, without the trapped one, (+4/+1) lies 0.71 eV above the valence-band top."], "on_the_method": {"known_error": "This sort of defect wasn't checked systematically, but donors' levels deeper than 0.1 eV were 0.4 eV from measured ones on average, and anion vacancies' 0.6 eV; formation energies were 0.5 eV off for Schottky and Frenkel pairs, nearly all in halides, and a like calculation of neutral oxygen vacancies was 0.8 eV off."}}, "run_times": {"this_property": ["Our DFT code, r²SCAN single point (12 atoms, 54 k-points): 10 s on 4 vCPUs (AMD EPYC).", "Our DFT code, HSE06 single point with band energies (12 atoms, 45 k-points, bands at 8 k-points): 94 s on 16 vCPUs (AMD EPYC).", "Our DFT code, r²SCAN single point with band energies (12 atoms, 128 k-points, bands at 4 k-points): 14 s on 4 vCPUs (AMD EPYC).", "Our DFT code, r²SCAN DFPT Γ-point phonons, permittivity and Born charges with their ground state (12 atoms, 54 k-points, further k-points of its own for the field's response): 24 s on 16 vCPUs (AMD EPYC).", "pydefect, finite-size charge corrections, 41 runs: 2 to 5 s each on 4 vCPUs, summing to 1.9 min.", "Its runs, timed or not, include those on the perfect crystal, and any on an element, but not those behind its hull of competing phases."]}}